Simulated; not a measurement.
{"formula": "BaAl3Si", "space_group": "I4mm", "property": "Bader charges", "method": {"name": "r²SCAN, with Bader's analysis of the density", "program": "our DFT code", "known_error": "In our tests on over 100 crystals, our DFT code's and VASP's mean charges of an element differed by 0.01 e in the median, and by about 0.3 e at most, in perchlorates, where our DFT code's match a calculation with all the electrons."}, "notes": ["Sites are numbered by element in the order of the structure's list, and are given only where an element's atoms differ by 0.05 e or more.", "A Bader charge is not an oxidation state: in a salt it's usually smaller, and in an alloy it also counts how the atoms share the space.", "Our own script averages the atoms' charges, and gives any maximum of the density on a bond between two like atoms of a non-metal or metalloid to those atoms.", "Electrons between the atoms, as in an electride, count as an atom's unless the density has a maximum there."], "structure": {"cell": {"a": 4.579, "c": 10.721}, "sites": [["Ba", "2a", 0, 0, 0], ["Al", "2a", 0, 0, 0.3755], ["Al", "4b", 0, 0.5, 0.2451], ["Si", "2a", 0, 0, 0.621]], "relaxed_in": "r²SCAN", "starting_structure": "a calculated one from the Alexandria database"}, "values": {"mean_charges_e": {"Ba": 1.15, "Al": 0.35, "Si": -2.2}, "charges_of_unlike_sites_e": {"Al1": 0.04, "Al2": 0.51}, "mean_basin_volumes_Å3": {"Ba": 25.9, "Al": 17.9, "Si": 32.9}}, "ground_state": {"method": "r²SCAN", "program": "our DFT code", "energy_above_hull_meV_per_atom": 48, "magnetic_order": "none"}, "run_times": {"this_property": ["Our DFT code, r²SCAN single point with Bader charges (5 atoms, 864 k-points): 29 s on 4 vCPUs (Intel Xeon)."]}}